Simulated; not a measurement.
{"formula": "ZrCoSb", "space_group": "F-43m", "property": "the elastic constants, and the bulk, shear and Young's moduli, in a hybrid", "method": {"name": "small strains in a hybrid, starting from the crystal as relaxed in r²SCANh", "program": "dft", "run_in": "r²SCANh", "as_run": ["The DFT code strained the relaxed crystal in r²SCANh. Its stresses are corrected for a coarse k-mesh by runs of r²SCAN."], "in_general": "The crystal is strained slightly along each independent direction, in the hybrid that relaxed it and its own magnetic order. Each cell's atoms are relaxed on a coarse k-mesh, and r²SCAN's change of stress on a fine one corrects for that, except in a magnetic or correlated insulator, or where a strain nearly closes r²SCAN's gap. The moduli are Hill's means at 0 K. The DFT code relaxes the crystal and each strained cell's atoms, and gives the stresses. Our own scripts combine them and fit the constants."}, "notes": ["The DFT code strained the relaxed crystal in r²SCANh. Its stresses are corrected for a coarse k-mesh by runs of r²SCAN."], "structure": {"cell": {"a": 6.044}, "sites": [["Zr", "4a", 0, 0, 0], ["Co", "4c", 0.25, 0.25, 0.25], ["Sb", "4b", 0.5, 0.5, 0.5]], "relaxed_in": "r²SCANh", "starting_structure": "a calculated one from the Open Quantum Materials Database"}, "values": {"bulk_modulus_in_GPa": 152, "shear_modulus_in_GPa": 90, "Young's_modulus_in_GPa": 226}, "notes_on_the_results": {"notes": ["Elastic constants in GPa (atoms relaxed under strains of about 1%): C₁₁ = 307, C₁₂ = 74.5, C₄₄ = 76.5.", "A polycrystal, by Hill's mean: bulk modulus 152 GPa, shear modulus 90.5 GPa, Young's modulus 226 GPa, Poisson's ratio 0.25.", "Held at the hybrid's lattice and not its own, and with its atoms relaxed, r²SCAN gives a bulk modulus of 153 GPa and a shear modulus of 88.7 GPa."]}, "run_times": {"this_calculation": ["r²SCAN relaxation in a fixed cell for the elastic constants, 3 runs (3 atoms, 7×7×7 k-mesh): from 3 s (1 step) to 7 s (4 steps) on 4 vCPUs (AMD EPYC), summing to 17 s.", "r²SCANh relaxation in a fixed cell for the elastic constants, 2 runs (3 atoms, 5×5×5 k-mesh, 2 steps): 10 to 11 s each on 16 vCPUs (Intel Xeon).", "r²SCAN single point for the elastic constants, 4 runs (3 atoms): from 3 s (5×5×5 k-mesh) to 4 s (7×7×7 k-mesh) on 4 vCPUs (AMD EPYC), summing to 14 s.", "Together these used 7.7 vCPU-minutes."]}}